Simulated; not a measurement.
{"formula": "C13H15IO4", "space_group": "P1", "property": "orbital make-up of the electronic states", "method": {"name": "r²SCAN+rVV10, with Löwdin's projections of the states", "program": "our DFT code", "known_error": "In our tests on 61 crystals, our DFT code and VASP agreed within 0.05 eV on a centre and 1 point on a share nine times in ten, but another choice of orbitals often changes a share by 10 to 60% of itself, and typically moves a centre by 0.1 eV, or by 0.3 for an early metal's d and 0.7 for a metal's p."}, "notes": ["Our DFT code projects the states on free atoms' orbitals, made orthogonal by Löwdin's method, and our own script averages over energy, so counts and shares are approximate.", "A shell's centre is the mean energy of the middle 80% of its filled states, over all its element's atoms, and its marks are the means around their 10% and 90% points. Its count includes its share of the bonds, so a formally empty shell has one too.", "Energies are from the valence-band top, and states are counted down to −12 eV. A shell may have gaps between its marks, so its centre is a mean and needn't be a level. Weight in a distant band can pull a mark far out, and the centre too.", "The shares of the highest filled and the lowest empty state are means over any states that are degenerate with them. Those within 0.3 eV can differ, since a flatter band nearby can outweigh that state.", "The rest of the states lies in shells that aren't named, such as most elements' outer s, or in no orbital, as between the atoms.", "These states are calculated without spin–orbit coupling, which would split I 5p.", "The remaining notes are on the crystal's structure and ground state.", "In a crystal of molecules, the gap in r²SCAN+rVV10 was typically 35 to 45% narrower than by G₀W₀ in our tests."], "caution": "Some of these results are doubtful; see the notes after them.", "values": {"filled_shells": {"C 2p": {"electrons_per_atom": 2.8, "centre_eV": -4.9, "lower_mark_eV": -9.4, "upper_mark_eV": -0.9}, "H 1s": {"electrons_per_atom": 0.7, "centre_eV": -5.49, "lower_mark_eV": -10.0, "upper_mark_eV": -1.8}, "O 2p": {"electrons_per_atom": 4.5, "centre_eV": -3.86, "lower_mark_eV": -8.8, "upper_mark_eV": -0.8}, "I 5p": {"electrons_per_atom": 5.0, "centre_eV": -1.17, "lower_mark_eV": -3.8, "upper_mark_eV": -0.4}}, "shares_within_0.3_eV_of_the_valence_band_top_percent": {"C 2p": 54, "O 2p": 28, "H 1s": 9, "I 5p": 8, "the rest": 2}, "shares_within_0.3_eV_of_the_conduction_band_bottom_percent": {"I 5p": 37, "C 2p": 34, "H 1s": 4, "O 2p": 4, "the rest": 21}, "shares_of_the_highest_filled_state_percent": {"C 2p": 47, "O 2p": 34, "H 1s": 9, "I 5p": 8, "the rest": 2}, "shares_of_the_lowest_empty_state_percent": {"I 5p": 36, "C 2p": 33, "H 1s": 5, "O 2p": 4, "the rest": 22}}, "structure": {"cell": {"a": 6.036, "b": 7.458, "c": 13.874, "alpha": 91.68, "beta": 92.7, "gamma": 91.1}, "sites": [["C", "1a", 0, 0, 0], ["C", "1a", -0.0093, 0.1224, 0.4679], ["C", "1a", 0.0565, 0.2425, 0.3865], ["C", "1a", 0.0777, 0.415, 0.5191], ["C", "1a", 0.1404, 0.7848, 0.2392], ["C", "1a", 0.1591, 0.8501, 0.147], ["C", "1a", 0.2344, 0.4733, 0.0081], ["C", "1a", 0.2755, 0.4072, 0.0997], ["C", "1a", 0.3032, 0.2469, 0.369], ["C", "1a", 0.3308, 0.4349, 0.526], ["C", "1a", 0.4025, 0.5598, 0.961], ["C", "1a", 0.3982, 0.2378, 0.7906], ["C", "1a", 0.4433, 0.2953, 0.4625], ["C", "1a", 0.4605, 0.9466, 0.7383], ["C", "1a", 0.485, 0.4289, 0.1459], ["C", "1a", 0.4905, 0.1196, 0.8704], ["C", "1a", 0.5282, 0.3649, 0.2468], ["C", "1a", 0.6127, 0.579, 0.0061], ["C", "1a", 0.6536, 0.5144, 0.0982], ["C", "1a", 0.7096, 0.936, 0.723], ["C", "1a", 0.7421, 0.1187, 0.882], ["C", "1a", 0.7678, 0.8919, 0.2419], ["C", "1a", 0.7867, 0.9583, 0.15], ["C", "1a", 0.8486, 0.0747, 0.7855], ["C", "1a", 0.9441, 0.8043, 0.2868], ["C", "1a", 0.9818, 0.9361, 0.1013], ["H", "1a", 0.0147, 0.0222, 0.8007], ["H", "1a", -0.0041, 0.5173, 0.5617], ["H", "1a", 0.0629, 0.1393, 0.0013], ["H", "1a", 0.0689, 0.4612, 0.974], ["H", "1a", 0.0967, 0.0071, 0.4768], ["H", "1a", 0.1177, 0.9171, 0.9614], ["H", "1a", 0.1437, 0.3437, 0.1377], ["H", "1a", 0.2753, 0.7119, 0.2727], ["H", "1a", 0.2309, 0.2819, 0.8042], ["H", "1a", 0.3097, 0.8278, 0.1089], ["H", "1a", 0.3529, 0.1129, 0.3439], ["H", "1a", 0.3697, 0.6164, 0.8908], ["H", "1a", 0.3935, 0.4274, 0.6008], ["H", "1a", 0.3645, 0.8406, 0.6987], ["H", "1a", 0.4205, 0.1461, 0.9402], ["H", "1a", 0.4407, 0.1501, 0.5806], ["H", "1a", 0.5059, 0.3521, 0.7773], ["H", "1a", 0.5857, 0.2259, 0.2447], ["H", "1a", 0.6053, 0.3482, 0.4431], ["H", "1a", 0.6596, 0.4484, 0.2841], ["H", "1a", 0.6127, 0.9048, 0.2779], ["H", "1a", 0.6476, 0.0222, 0.1137], ["H", "1a", 0.7417, 0.6511, 0.9708], ["H", "1a", 0.74, 0.9515, 0.6468], ["H", "1a", 0.8156, 0.5367, 0.1345], ["H", "1a", 0.8038, 0.2527, 0.907], ["H", "1a", 0.9229, 0.2189, 0.6734], ["H", "1a", 0.8165, 0.0805, 0.4604], ["H", "1a", 0.9281, 0.7474, 0.3572], ["H", "1a", 0.9617, 0.2153, 0.3187], ["O", "1a", -0.0044, 0.4166, 0.4233], ["O", "1a", 0.0199, 0.2407, 0.5525], ["O", "1a", 0.3283, 0.3731, 0.2964], ["O", "1a", 0.3852, 0.1174, 0.7066], ["O", "1a", 0.4149, 0.9438, 0.8359], ["O", "1a", 0.4752, 0.1335, 0.513], ["O", "1a", 0.7866, 0.9901, 0.9524], ["O", "1a", 0.8621, 0.2391, 0.7367], ["I", "1a", 0.4228, 0.7073, 0.4903], ["I", "1a", 0.8159, 0.6637, 0.7489]], "relaxed_in": "r²SCAN+rVV10", "starting_structure": "a measured one from the Crystallography Open Database"}, "ground_state": {"method": "r²SCAN+rVV10", "program": "our DFT code", "energy_above_hull_meV_per_atom": 235, "magnetic_order": "none"}, "notes_on_the_results": {"notes": ["What a shell has below the lowest energy that is counted, as in the 2s bands of N, O and F, is left out, so its count can be short. That limit may run through a band here, so the marks and centres of H 1s may depend on it."]}, "run_times": {"this_property": ["Our DFT code, r²SCAN+rVV10 single point with density of states (66 atoms, 48 k-points, 288-point k-mesh for the density of states): 11 min on 16 vCPUs (Intel Xeon)."]}}